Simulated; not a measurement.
{"material": "amorphous Ti₁O₁.₂₂N₀.₅₂ on Si", "family": "amorphous insulators on silicon, germanium and other cubic channels", "design": {"channel": "Si", "host": "Ti", "guest": null, "share": 0.2, "nitrogen": 0.3}, "what": "one periodic stack of amorphous Ti₁O₁.₂₂N₀.₅₂ and Si(001), with two interfaces", "formula": "Ti45N28O64Si88", "method": "A stack is periodic, with two abrupt interfaces on Si(001), and has no native oxide, interlayer, hydrogen or fixed charge. The insulator has just enough extra anions to take the electrons of the faces' cut bonds. The insulator was melted and quenched between the faces by the learned potential PET-MAD, with every mass set to 25 u, under restraints that keep the channel whole, its back bonds free of anions, the anions apart and the film unpolarised. Then r²SCAN relaxed it for up to about eight steps at one k-point, with the channel's inner planes held, and lined up the two sides by the potentials at their atoms. The insulator's edges are medians over 6 cells of the glass alone, which PET-MAD quenched and r²SCAN relaxed. They are from PBE0 with 1/ε∞ of exact exchange, in one snapshot of PET-MAD's zero-point and 300 K vibrations. The channel's edges are HSE06's at r²SCAN's lattice, with the valence edge raised as spin–orbit coupling raises r²SCAN's. The code is our DFT code, but for the channel's lattice and spin–orbit shift and the glass's ε∞, which are VASP's.", "check_against_measurements": {"summary": "This method failed its check, against internal photoemission from one group on 12 channels and photoemission from seven groups on silicon. Between channels, a change in the insulator's conduction edge over the channel's valence edge was 0.68 eV off (root mean square), where 0.5 was allowed and predicting no change gives 0.70. A change of insulator was 0.69 eV off for electrons, against 0.64, and 0.87 for holes, against 0.92. Without silica, both were about twice as far off as predicting no change. Against internal photoemission, the conduction edges of insulators other than silica lay 0.5 eV too low on silicon, on average, and 0.5 eV too high on germanium. Barriers for holes were 0.7 eV too high on average, and Al₂O₃'s and HfO₂'s on silicon 0.9 to 2.3 eV too high. Nine of the alloy channels weren't compared, SiGe among them. The channel's gap, which the barrier for electrons subtracts, is unchecked, as are the density, the permittivity and the bonds.", "properties": {}}, "caveats": ["The potential feels no long-range field, and it sets where the ions near the interface end up, and so the interface's dipole. Melting eight pairs again in r²SCAN moved their mean barriers by up to 0.7 eV, and the standard errors leave that out.", "A stack has a gap if r²SCAN gives it over 0.3 eV at its one k-point. The others are averaged in, and the mean is unsound if they are the majority.", "By our own rule, a cell is partly crystallised if its cations' strongest Bragg peak is over half a perfect crystal's. Glassy ones have 0.15 to 0.4 of it, and some lie between.", "The hybrid's gaps of these glasses can miss those of real films by about 2 eV either way. Silica's is 9.9 eV against a measured 8.9 (Afanas'ev and Stesmans, 2000)."], "against_photoemission": "This very pair wasn't compared. In the check's TiO₂ on Si, the barrier for holes is 1.13 eV above one group's measured value. Nitrogen moves the valence edge, and this design may miss by another amount.", "this_stack": {"electron_barrier_ev": null, "hole_barrier_ev": null, "r2scan_gap_at_one_k_point_ev": 0.035}, "mean_of_all_stacks": {"electron_barrier_ev": null, "hole_barrier_ev": null, "percent_with_a_gap": 0.0}, "partly_crystallised": false, "strongest_bragg_peak_of_the_cations": 0.202, "mean_atom_of_the_channel_faces": {"bonds_to_insulator_anions": 2.062, "bonds_to_insulator_cations": 0.062, "bonds_along_the_face": 0.0, "share_with_under_four_bonds": 0.0}, "largest_force_left_ev_angstrom": 0.107, "quench_ps": 13.8, "structure_from_learned_potential": {"lattice_angstrom": [[10.88, 0.0, 0.0], [0.0, 10.88, 0.0], [0.0, 0.0, 30.409]], "sites_fractional": [["Si", 0.9965, 0.0267, 0.4489], ["Si", 0.2163, 0.2182, 0.4483], ["Si", 0.9804, 0.4619, 0.4572], ["Si", 0.2568, 0.7748, 0.4419], ["Si", 0.4767, 0.966, 0.4469], ["Si", 0.7677, 0.259, 0.4511], ["Si", 0.5045, 0.5263, 0.4489], ["Si", 0.7141, 0.7349, 0.4478], ["Si", 0.1165, 0.3687, 0.4043], ["Si", 0.3714, 0.1198, 0.4061], ["Si", 0.1099, 0.8836, 0.4028], ["Si", 0.3654, 0.6244, 0.401], ["Si", 0.6192, 0.3737, 0.4089], ["Si", 0.8689, 0.1311, 0.3997], ["Si", 0.6174, 0.8703, 0.399], ["Si", 0.8734, 0.6189, 0.4112], ["Si", 0.9979, 0.2499, 0.3563], ["Si", 0.2463, 0.0001, 0.3584], ["Si", 0.9932, 0.7446, 0.3609], ["Si", 0.2431, 0.4945, 0.3587], ["Si", 0.4977, 0.249, 0.3612], ["Si", 0.7467, 0.9984, 0.3575], ["Si", 0.4943, 0.7445, 0.3559], ["Si", 0.7486, 0.4976, 0.3618], ["Si", 0.125, 0.125, 0.3131], ["Si", 0.375, 0.375, 0.3131], ["Si", 0.125, 0.625, 0.3131], ["Si", 0.375, 0.875, 0.3131], ["Si", 0.625, 0.125, 0.3131], ["Si", 0.875, 0.375, 0.3131], ["Si", 0.625, 0.625, 0.3131], ["Si", 0.875, 0.875, 0.3131], ["Si", 0.0, 0.0, 0.2683], ["Si", 0.25, 0.25, 0.2683], ["Si", 0.0, 0.5, 0.2683], ["Si", 0.25, 0.75, 0.2683], ["Si", 0.5, 0.0, 0.2683], ["Si", 0.75, 0.25, 0.2683], ["Si", 0.5, 0.5, 0.2683], ["Si", 0.75, 0.75, 0.2683], ["Si", 0.125, 0.375, 0.2236], ["Si", 0.375, 0.125, 0.2236], ["Si", 0.125, 0.875, 0.2236], ["Si", 0.375, 0.625, 0.2236], ["Si", 0.625, 0.375, 0.2236], ["Si", 0.875, 0.125, 0.2236], ["Si", 0.625, 0.875, 0.2236], ["Si", 0.875, 0.625, 0.2236], ["Si", 0.0, 0.25, 0.1789], ["Si", 0.25, 0.0, 0.1789], ["Si", 0.0, 0.75, 0.1789], ["Si", 0.25, 0.5, 0.1789], ["Si", 0.5, 0.25, 0.1789], ["Si", 0.75, 0.0, 0.1789], ["Si", 0.5, 0.75, 0.1789], ["Si", 0.75, 0.5, 0.1789], ["Si", 0.125, 0.125, 0.1342], ["Si", 0.375, 0.375, 0.1342], ["Si", 0.125, 0.625, 0.1342], ["Si", 0.375, 0.875, 0.1342], ["Si", 0.625, 0.125, 0.1342], ["Si", 0.875, 0.375, 0.1342], ["Si", 0.625, 0.625, 0.1342], ["Si", 0.875, 0.875, 0.1342], ["Si", 0.9982, 0.0025, 0.0895], ["Si", 0.2536, 0.2489, 0.0887], ["Si", 0.0016, 0.5031, 0.0898], ["Si", 0.2543, 0.7463, 0.0896], ["Si", 0.5026, 0.0029, 0.0883], ["Si", 0.7504, 0.2477, 0.09], ["Si", 0.5011, 0.5018, 0.0885], ["Si", 0.744, 0.756, 0.0889], ["Si", 0.1338, 0.3824, 0.0456], ["Si", 0.3908, 0.1381, 0.0428], ["Si", 0.1345, 0.8825, 0.0488], ["Si", 0.3812, 0.6283, 0.0417], ["Si", 0.6288, 0.3744, 0.0459], ["Si", 0.8721, 0.1244, 0.0435], ["Si", 0.6283, 0.8842, 0.0407], ["Si", 0.875, 0.6342, 0.0476], ["Si", 0.9861, 0.2741, 0.0063], ["Si", 0.2777, 0.9909, 0.0047], ["Si", 0.0045, 0.7624, 0.0068], ["Si", 0.2821, 0.4775, 0.9978], ["Si", 0.5139, 0.2661, 0.9923], ["Si", 0.7267, 0.0331, 0.9927], ["Si", 0.4811, 0.7809, 0.9972], ["Si", 0.7773, 0.4821, 0.006], ["N", 0.5687, 0.2239, 0.6863], ["Ti", 0.4183, 0.3524, 0.6959], ["O", 0.5029, 0.5351, 0.9055], ["O", 0.4449, 0.9858, 0.701], ["O", 0.1999, 0.6884, 0.5718], ["N", 0.2621, 0.7093, 0.7297], ["N", 0.0804, 0.4824, 0.7328], ["Ti", 0.3617, 0.4769, 0.6146], ["N", 0.0395, 0.2535, 0.7409], ["Ti", 0.7517, 0.4721, 0.8064], ["O", 0.9259, 0.4096, 0.8024], ["O", 0.7667, 0.2956, 0.9083], ["O", 0.1132, 0.9377, 0.5956], ["N", 0.6922, 0.6307, 0.5524], ["N", 0.4075, 0.6765, 0.8234], ["Ti", 0.0249, 0.5708, 0.7866], ["O", 0.0778, 0.6521, 0.9819], ["O", 0.2509, 0.4469, 0.572], ["N", 0.3675, 0.8397, 0.8833], ["O", 0.2731, 0.2606, 0.9048], ["Ti", 0.2005, 0.3353, 0.7357], ["N", 0.7612, 0.0122, 0.9376], ["O", 0.6574, 0.3301, 0.8092], ["Ti", 0.3145, 0.2482, 0.8419], ["O", 0.1111, 0.1175, 0.4642], ["O", 0.0921, 0.6831, 0.655], ["Ti", 0.1102, 0.5869, 0.9284], ["N", 0.9779, 0.0979, 0.8024], ["O", 0.1293, 0.7187, 0.894], ["O", 0.732, 0.1739, 0.4928], ["O", 0.289, 0.1271, 0.6321], ["O", 0.0207, 0.701, 0.7436], ["N", 0.1971, 0.0003, 0.7412], ["O", 0.7325, 0.5121, 0.8639], ["O", 0.5086, 0.7235, 0.7354], ["Ti", 0.8133, 0.0191, 0.8031], ["O", 0.7384, 0.1061, 0.8487], ["Ti", 0.7338, 0.0028, 0.507], ["Ti", 0.6515, 0.1492, 0.9117], ["N", 0.4444, 0.9299, 0.7957], ["Ti", 0.6022, 0.1719, 0.814], ["O", 0.3632, 0.87, 0.4594], ["O", 0.3441, 0.6007, 0.6597], ["O", 0.4412, 0.344, 0.6324], ["Ti", 0.4897, 0.9478, 0.549], ["Ti", 0.1586, 0.3529, 0.537], ["O", 0.387, 0.3693, 0.988], ["O", 0.3713, 0.8817, 0.9901], ["Ti", 0.0956, 0.6467, 0.5269], ["O", 0.8083, 0.2458, 0.6965], ["Ti", 0.9387, 0.3244, 0.9137], ["N", 0.5406, 0.3061, 0.9348], ["Ti", 0.6545, 0.5988, 0.7278], ["N", 0.8759, 0.6538, 0.8065], ["Ti", 0.3612, 0.0538, 0.7493], ["N", 0.6005, 0.642, 0.4672], ["Ti", 0.0439, 0.0727, 0.7276], ["O", 0.5156, 0.0072, 0.614], ["O", 0.619, 0.14, 0.9806], ["N", 0.258, 0.5084, 0.9427], ["Ti", 0.528, 0.7823, 0.7951], ["O", 0.3355, 0.022, 0.5494], ["O", 0.3438, 0.4457, 0.7482], ["N", 0.9539, 0.9262, 0.742], ["O", 0.7679, 0.7595, 0.6152], ["O", 0.7605, 0.7206, 0.711], ["O", 0.4439, 0.5015, 0.498], ["Ti", 0.3201, 0.5969, 0.7777], ["O", 0.0601, 0.1246, 0.6686], ["Ti", 0.2074, 0.0728, 0.5828], ["Ti", 0.146, 0.1436, 0.9194], ["O", 0.2308, 0.0759, 0.8548], ["O", 0.8824, 0.3797, 0.9904], ["O", 0.869, 0.3628, 0.4665], ["Ti", 0.4893, 0.716, 0.89], ["O", 0.5294, 0.7434, 0.9489], ["O", 0.7558, 0.8188, 0.4908], ["Ti", 0.177, 0.5821, 0.6913], ["O", 0.7214, 0.9874, 0.6696], ["N", 0.3392, 0.21, 0.7182], ["Ti", 0.6972, 0.1222, 0.7059], ["N", 0.0348, 0.2307, 0.9554], ["Ti", 0.4024, 0.749, 0.6828], ["O", 0.0403, 0.006, 0.9024], ["Ti", 0.7951, 0.7556, 0.8463], ["O", 0.4699, 0.7844, 0.543], ["Ti", 0.3968, 0.9896, 0.8528], ["O", 0.7391, 0.8534, 0.792], ["O", 0.9553, 0.724, 0.5426], ["O", 0.5542, 0.7545, 0.646], ["Ti", 0.9392, 0.38, 0.7133], ["O", 0.1923, 0.3034, 0.8038], ["O", 0.7149, 0.4807, 0.6352], ["Ti", 0.0665, 0.9901, 0.8411], ["O", 0.2543, 0.2838, 0.4946], ["Ti", 0.4411, 0.1056, 0.6583], ["O", 0.6395, 0.593, 0.7868], ["O", 0.2242, 0.0565, 0.9608], ["O", 0.8334, 0.7554, 0.9047], ["Ti", 0.2385, 0.7435, 0.8491], ["N", 0.7786, 0.4646, 0.7277], ["O", 0.6167, 0.7674, 0.8552], ["O", 0.3033, 0.8412, 0.6476], ["Ti", 0.7941, 0.7687, 0.5521], ["O", 0.9872, 0.3704, 0.6561], ["N", 0.5557, 0.997, 0.4942], ["Ti", 0.0225, 0.2663, 0.8065], ["O", 0.9084, 0.9968, 0.4902], ["N", 0.5193, 0.1023, 0.8753], ["N", 0.1484, 0.8569, 0.815], ["Ti", 0.1137, 0.2639, 0.6416], ["Ti", 0.1365, 0.8351, 0.7534], ["N", 0.1171, 0.2281, 0.5789], ["O", 0.989, 0.4805, 0.9107], ["O", 0.9416, 0.863, 0.9745], ["Ti", 0.1691, 0.7916, 0.6166], ["Ti", 0.6586, 0.8966, 0.6266], ["O", 0.7152, 0.5234, 0.9595], ["Ti", 0.3883, 0.3984, 0.9162], ["O", 0.1783, 0.7158, 0.4821], ["N", 0.6871, 0.0945, 0.7671], ["N", 0.0564, 0.4805, 0.5072], ["Ti", 0.8909, 0.9087, 0.9192], ["O", 0.4924, 0.562, 0.5887], ["O", 0.5519, 0.4757, 0.7015], ["N", 0.7004, 0.9371, 0.5637], ["O", 0.8989, 0.9074, 0.8489], ["Ti", 0.6489, 0.6202, 0.6123], ["Ti", 0.6527, 0.4447, 0.9127], ["O", 0.0275, 0.2494, 0.8706], ["O", 0.4188, 0.1668, 0.8009], ["N", 0.2331, 0.3912, 0.6726], ["Ti", 0.5295, 0.6305, 0.5272], ["Ti", 0.8644, 0.7799, 0.7521], ["O", 0.403, 0.3793, 0.8543], ["Ti", 0.6873, 0.3765, 0.6818], ["N", 0.1783, 0.5975, 0.8128]]}, "structure_after_r2scan": {"lattice_angstrom": [[10.88, 0.0, 0.0], [0.0, 10.88, 0.0], [0.0, 0.0, 30.409]], "sites_fractional": [["Si", 0.0008, 0.0253, 0.447], ["Si", 0.2204, 0.2168, 0.4462], ["Si", 0.9862, 0.4584, 0.4565], ["Si", 0.2618, 0.7728, 0.4417], ["Si", 0.4819, 0.9645, 0.4462], ["Si", 0.7724, 0.2575, 0.4501], ["Si", 0.5097, 0.5262, 0.4462], ["Si", 0.7214, 0.7341, 0.4461], ["Si", 0.1211, 0.3687, 0.4034], ["Si", 0.3761, 0.1188, 0.4054], ["Si", 0.1139, 0.881, 0.4026], ["Si", 0.368, 0.624, 0.3999], ["Si", 0.6231, 0.3714, 0.4081], ["Si", 0.8718, 0.1301, 0.3985], ["Si", 0.6226, 0.87, 0.3982], ["Si", 0.8796, 0.6175, 0.4109], ["Si", 0.9999, 0.2509, 0.356], ["Si", 0.2478, 1.0, 0.3584], ["Si", 0.9955, 0.7448, 0.3604], ["Si", 0.2445, 0.4954, 0.3579], ["Si", 0.4996, 0.2492, 0.3605], ["Si", 0.7484, 0.9996, 0.3567], ["Si", 0.496, 0.7457, 0.3556], ["Si", 0.7509, 0.4979, 0.3617], ["Si", 0.125, 0.125, 0.3131], ["Si", 0.375, 0.375, 0.3131], ["Si", 0.125, 0.625, 0.3131], ["Si", 0.375, 0.875, 0.3131], ["Si", 0.625, 0.125, 0.3131], ["Si", 0.875, 0.375, 0.3131], ["Si", 0.625, 0.625, 0.3131], ["Si", 0.875, 0.875, 0.3131], ["Si", 0.0, 0.0, 0.2683], ["Si", 0.25, 0.25, 0.2683], ["Si", 0.0, 0.5, 0.2683], ["Si", 0.25, 0.75, 0.2683], ["Si", 0.5, 0.0, 0.2683], ["Si", 0.75, 0.25, 0.2683], ["Si", 0.5, 0.5, 0.2683], ["Si", 0.75, 0.75, 0.2683], ["Si", 0.125, 0.375, 0.2236], ["Si", 0.375, 0.125, 0.2236], ["Si", 0.125, 0.875, 0.2236], ["Si", 0.375, 0.625, 0.2236], ["Si", 0.625, 0.375, 0.2236], ["Si", 0.875, 0.125, 0.2236], ["Si", 0.625, 0.875, 0.2236], ["Si", 0.875, 0.625, 0.2236], ["Si", 0.0, 0.25, 0.1789], ["Si", 0.25, 0.0, 0.1789], ["Si", 0.0, 0.75, 0.1789], ["Si", 0.25, 0.5, 0.1789], ["Si", 0.5, 0.25, 0.1789], ["Si", 0.75, 0.0, 0.1789], ["Si", 0.5, 0.75, 0.1789], ["Si", 0.75, 0.5, 0.1789], ["Si", 0.125, 0.125, 0.1342], ["Si", 0.375, 0.375, 0.1342], ["Si", 0.125, 0.625, 0.1342], ["Si", 0.375, 0.875, 0.1342], ["Si", 0.625, 0.125, 0.1342], ["Si", 0.875, 0.375, 0.1342], ["Si", 0.625, 0.625, 0.1342], ["Si", 0.875, 0.875, 0.1342], ["Si", 0.9998, 0.0002, 0.0892], ["Si", 0.2548, 0.2474, 0.0885], ["Si", 0.0024, 0.5017, 0.0896], ["Si", 0.2551, 0.7449, 0.0895], ["Si", 0.5032, 0.0017, 0.0882], ["Si", 0.7518, 0.2455, 0.09], ["Si", 0.5025, 0.4998, 0.0883], ["Si", 0.7451, 0.754, 0.0891], ["Si", 0.1342, 0.3798, 0.0451], ["Si", 0.3903, 0.1345, 0.0419], ["Si", 0.1348, 0.8791, 0.0479], ["Si", 0.3817, 0.6252, 0.0412], ["Si", 0.6292, 0.3703, 0.0454], ["Si", 0.873, 0.1214, 0.0429], ["Si", 0.629, 0.881, 0.0408], ["Si", 0.8731, 0.6304, 0.0472], ["Si", 0.9872, 0.2705, 0.0058], ["Si", 0.2797, 0.9844, 0.0042], ["Si", 0.0049, 0.756, 0.0071], ["Si", 0.2842, 0.4724, 0.998], ["Si", 0.5158, 0.2608, 0.9917], ["Si", 0.7265, 0.0293, 0.9934], ["Si", 0.4829, 0.7774, 0.9975], ["Si", 0.7781, 0.4761, 0.0057], ["N", 0.5714, 0.2071, 0.6832], ["Ti", 0.4193, 0.3384, 0.6933], ["O", 0.5032, 0.5268, 0.9043], ["O", 0.4466, 0.9695, 0.7026], ["O", 0.2115, 0.6759, 0.5735], ["N", 0.2774, 0.6828, 0.7314], ["N", 0.0797, 0.4769, 0.7311], ["Ti", 0.3747, 0.4754, 0.6098], ["N", 0.0391, 0.2437, 0.7408], ["Ti", 0.7553, 0.4631, 0.8093], ["O", 0.9301, 0.4037, 0.8033], ["O", 0.7669, 0.2867, 0.9076], ["O", 0.1231, 0.9224, 0.5971], ["N", 0.7027, 0.6246, 0.5487], ["N", 0.4086, 0.6617, 0.8222], ["Ti", 0.0236, 0.5627, 0.7846], ["O", 0.0776, 0.6436, 0.9827], ["O", 0.2561, 0.4366, 0.5698], ["N", 0.3739, 0.8259, 0.8838], ["O", 0.2748, 0.2517, 0.9042], ["Ti", 0.2036, 0.3158, 0.7341], ["N", 0.7623, 0.0062, 0.9381], ["O", 0.6618, 0.3202, 0.8114], ["Ti", 0.3164, 0.2374, 0.8414], ["O", 0.113, 0.1189, 0.4616], ["O", 0.1058, 0.6643, 0.657], ["Ti", 0.1082, 0.5767, 0.9297], ["N", 0.9885, 0.0867, 0.8013], ["O", 0.1324, 0.7074, 0.8954], ["O", 0.7363, 0.1712, 0.4914], ["O", 0.2956, 0.1155, 0.6311], ["O", 0.0262, 0.7191, 0.7471], ["N", 0.1927, 0.9745, 0.7401], ["O", 0.7359, 0.508, 0.8651], ["O", 0.5227, 0.7179, 0.7341], ["Ti", 0.8167, 0.0069, 0.7971], ["O", 0.7383, 0.0961, 0.8478], ["Ti", 0.7403, 0.0005, 0.506], ["Ti", 0.6547, 0.1386, 0.9108], ["N", 0.4375, 0.9154, 0.7952], ["Ti", 0.6059, 0.1616, 0.8148], ["O", 0.3691, 0.868, 0.4583], ["O", 0.359, 0.5829, 0.6591], ["O", 0.4495, 0.3451, 0.6306], ["Ti", 0.4922, 0.9438, 0.5477], ["Ti", 0.1636, 0.3422, 0.5357], ["O", 0.3884, 0.3642, 0.9866], ["O", 0.3744, 0.8778, 0.9874], ["Ti", 0.1075, 0.6376, 0.5273], ["O", 0.8114, 0.2346, 0.6933], ["Ti", 0.9387, 0.3168, 0.9133], ["N", 0.5395, 0.2983, 0.9338], ["Ti", 0.6615, 0.5801, 0.7278], ["N", 0.8737, 0.6431, 0.8035], ["Ti", 0.3585, 0.039, 0.7494], ["N", 0.6056, 0.642, 0.4635], ["Ti", 0.0395, 0.0612, 0.7293], ["O", 0.5169, 0.9868, 0.6129], ["O", 0.6188, 0.134, 0.9792], ["N", 0.2581, 0.4993, 0.9423], ["Ti", 0.5277, 0.7705, 0.7945], ["O", 0.3378, 0.015, 0.5464], ["O", 0.3443, 0.428, 0.746], ["N", 0.9046, 0.9505, 0.7397], ["O", 0.7766, 0.7497, 0.6128], ["O", 0.7669, 0.7075, 0.71], ["O", 0.4501, 0.5028, 0.4956], ["Ti", 0.3199, 0.5702, 0.7814], ["O", 0.0678, 0.1145, 0.67], ["Ti", 0.2134, 0.0595, 0.5824], ["Ti", 0.146, 0.1362, 0.9191], ["O", 0.2327, 0.0655, 0.8557], ["O", 0.8839, 0.3756, 0.9886], ["O", 0.8737, 0.3607, 0.4655], ["Ti", 0.4976, 0.7053, 0.8919], ["O", 0.5367, 0.737, 0.9497], ["O", 0.7628, 0.8161, 0.4897], ["Ti", 0.1914, 0.5604, 0.6911], ["O", 0.7241, 0.9782, 0.6663], ["N", 0.3397, 0.1919, 0.7173], ["Ti", 0.7052, 0.1094, 0.7045], ["N", 0.036, 0.2254, 0.9547], ["Ti", 0.4211, 0.7333, 0.6815], ["O", 0.0381, 0.9977, 0.9017], ["Ti", 0.7965, 0.7457, 0.8446], ["O", 0.476, 0.7805, 0.5416], ["Ti", 0.3954, 0.9771, 0.8538], ["O", 0.7352, 0.8424, 0.7907], ["O", 0.9665, 0.7165, 0.5416], ["O", 0.5623, 0.7381, 0.6438], ["Ti", 0.941, 0.3683, 0.7091], ["O", 0.194, 0.2901, 0.8027], ["O", 0.715, 0.4655, 0.6317], ["Ti", 0.0687, 0.9769, 0.8413], ["O", 0.2609, 0.2789, 0.4931], ["Ti", 0.4446, 0.0865, 0.6595], ["O", 0.6385, 0.5732, 0.7861], ["O", 0.224, 0.0478, 0.9598], ["O", 0.8357, 0.7486, 0.9025], ["Ti", 0.2431, 0.7296, 0.8515], ["N", 0.7847, 0.4532, 0.7234], ["O", 0.6183, 0.7557, 0.8537], ["O", 0.3142, 0.825, 0.6493], ["Ti", 0.8052, 0.7621, 0.5501], ["O", 0.9917, 0.3594, 0.6527], ["N", 0.5626, 0.9927, 0.4935], ["Ti", 0.0242, 0.2568, 0.8065], ["O", 0.9141, 0.9935, 0.4884], ["N", 0.5192, 0.0886, 0.875], ["N", 0.1622, 0.8459, 0.8179], ["Ti", 0.1176, 0.2496, 0.6403], ["Ti", 0.1695, 0.8069, 0.7565], ["N", 0.1224, 0.2133, 0.5774], ["O", 0.9888, 0.4726, 0.9087], ["O", 0.9424, 0.853, 0.9728], ["Ti", 0.179, 0.777, 0.6185], ["Ti", 0.6655, 0.8878, 0.6233], ["O", 0.7133, 0.5153, 0.959], ["Ti", 0.3852, 0.3901, 0.916], ["O", 0.1884, 0.7106, 0.4827], ["N", 0.6841, 0.0879, 0.7661], ["N", 0.0643, 0.4741, 0.5063], ["Ti", 0.8914, 0.9022, 0.9188], ["O", 0.5029, 0.5579, 0.5845], ["O", 0.5552, 0.4597, 0.7018], ["N", 0.7118, 0.9338, 0.5629], ["O", 0.9019, 0.8966, 0.845], ["Ti", 0.6613, 0.6102, 0.6088], ["Ti", 0.6516, 0.4343, 0.9132], ["O", 0.0279, 0.2399, 0.8704], ["O", 0.4199, 0.1545, 0.8009], ["N", 0.2352, 0.3726, 0.6726], ["Ti", 0.5381, 0.6294, 0.524], ["Ti", 0.8602, 0.78, 0.7497], ["O", 0.3953, 0.3756, 0.8526], ["Ti", 0.6863, 0.3628, 0.6785], ["N", 0.1739, 0.5884, 0.8132]]}, "definitions": "The barrier for holes is the channel's valence edge less the insulator's, and that for electrons is the insulator's conduction edge less the channel's. By our own rule, the glass's valence edge passes over one filled level for every 20 anions, which in oxides usually puts it 0.2 to 0.7 eV under the highest, and with nitrogen can put it further. Its conduction edge passes over up to as many empty levels that are spread over fewer than ten atoms.", "notes_on_the_results": {"why_null": "Most of this design's stacks have no gap, so charge can cross their interfaces and pin the line-up. The mean barriers are left null, as are those of each stack with no gap."}, "run_times": ["r²SCAN and HSE06 on the channel's crystal in our DFT code (8 atoms): 26 s on 16 vCPUs (Intel Xeon).", "melt, quench and vibrations of the glass with PET-MAD, 6 runs (107 atoms): 1,959 to 2,448 s each on 4 vCPUs (AMD EPYC).", "r²SCAN relaxation of the glass in our DFT code, 6 runs (107 atoms): 174 to 356 s each on 16 vCPUs (AMD EPYC).", "levels of the glass in our DFT code, once with HSE06 and twice with dielectric-dependent PBE0, 6 runs (107 atoms): 289 to 565 s each on 16 vCPUs (AMD EPYC).", "melt and quench of the insulator on the channel with PET-MAD, 10 runs (225 atoms): 580 to 1,264 s each on 16 vCPUs (AMD EPYC, Intel Xeon).", "r²SCAN relaxation of the stack in our DFT code, 10 runs (225 atoms): 143 to 339 s each on 16 vCPUs (AMD EPYC, Intel Xeon)."]}